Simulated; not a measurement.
{"material": "amorphous Al₆₄La₂₉Si₇ oxynitride with 18% N", "family": "silicate glasses and oxynitrides", "design": {"base": "Al", "second": "Si", "second_percent": 7, "third": "La", "third_percent": 29, "fourth": null, "fourth_percent": 0, "nitrogen": 18}, "nominal_atomic_percent": {"Al": 26.58, "La": 12.04, "N": 10.53, "O": 47.95, "Si": 2.91}, "method": "One cell of this glass, which learned potentials quenched from the melt and DFT then relaxed. One cell's values scatter about the glass's. Springs kept the hot anions from pairing. So fast a quench leaves more disorder than a real glass has, and the composition may really crystallise or unmix. VASP then calculated the cells in r²SCAN+rVV10 at one k-point, without spin. A cell counts as relaxed if no force is over 0.15 eV/Å. A learned potential proposes how the ions follow a strain or a field, and directions in which it slides are pinned. That can leave one cell's modulus a fifth too high. The moduli are Voigt's averages, an upper bound. Neighbours are counted within 1.32 times the cation's usual distance to its three nearest anions, and their means are over the cations. The mean bond length averages each kind of bond's median. The formation energy is from the elements' crystals and molecules, whose runs had their own cutoff and k-meshes, with no correction. The electrons' responses are plain r²SCAN's. The spectrum is of independent electrons on a finer mesh, with the empty bands raised by HSE06's shift. Tauc's line is fitted where α is 30,000 to 200,000 per cm, and no gap is given where it ends well below the cells' lowest transitions. The index is at 633 nm, from ε∞ in a finite field, with that spectrum's dispersion.", "check_against_measurements": {"summary": "Against measurements on dense films and bulk glasses of oxides and oxynitrides, this method's mean error, and its root-mean-square error in a change, were: density 1% low and 5% (45 cases); Young's modulus 18% low and 21% (29 cases); index 1% high and 3% (34 cases); dielectric constant κ 3% low and 37% (76 cases); Tauc gap 13% low and 23% (31 cases, and 1 with no value). Over amorphous materials of all sorts, they were 1% high and 2% for 50 bond lengths, and 1% high and 13% for 53 coordination numbers. No formation energy or thermal conductivity was compared.", "properties": {"density": {"bar": "met", "least_change_taken_as_resolved": "12%"}, "Young's modulus": {"bar": "missed, with an error in a change of 21% (23% among films), against a bar of 11% and 64% for predicting no change", "least_change_taken_as_resolved": "26%"}, "refractive index": {"bar": "missed, with an error in a change of 4.1% among films, against a bar of 3.5% and 19% for predicting no change", "least_change_taken_as_resolved": "7%"}, "dielectric constant κ": {"bar": "missed, with an error in a change of 37% (45% among films), against a bar of 15% and 90% for predicting no change", "least_change_taken_as_resolved": "57%"}, "Tauc gap": {"bar": "missed, with an error in a change of 23%, against a bar of 9% and 39% for predicting no change", "least_change_taken_as_resolved": "26%"}, "mean bond length": {"bar": "missed, with an error in a change of 2.7% among films, against a bar of 2% and 22% for predicting no change", "least_change_taken_as_resolved": "4%"}, "mean coordination number": {"bar": "missed, with an error in a change of 13% (15% among films), against a bar of 10% and 69% for predicting no change", "least_change_taken_as_resolved": "17%"}}}, "atoms_in_the_cell": {"Al": 26, "La": 12, "N": 10, "O": 48, "Si": 3}, "density_g_per_cm3": 4.35, "youngs_modulus_gpa": 126.984, "mean_coordination": 5.098, "mean_bond_length_angstrom": 2.108, "formation_energy_ev_per_atom": -2.99, "static_dielectric_constant": 14.225, "refractive_index": 1.901, "tauc_gap_ev": 4.603, "bulk_modulus_gpa": 114.786, "shear_modulus_gpa": 48.26, "electronic_dielectric_constant": 3.52, "hse06_gap_between_levels_at_gamma_ev": 3.966, "failures": [], "structure_from_the_learned_potential": {"cubic_cell_side_angstrom": 10.875, "positions_angstrom": {"Al": [[3.836, 3.907, 9.466], [10.792, 8.375, 8.016], [10.639, 0.44, 6.622], [5.581, 10.38, 8.577], [1.447, 0.918, 9.252], [0.974, 3.35, 8.264], [5.403, 1.543, 10.357], [9.602, 5.419, 8.892], [7.659, 1.526, 7.008], [2.754, 6.095, 10.837], [8.077, 9.502, 7.048], [4.902, 4.52, 6.571], [1.776, 6.247, 8.465], [4.836, 7.112, 8.479], [6.937, 3.493, 8.484], [7.01, 10.084, 0.803], [5.163, 7.625, 0.531], [9.428, 2.45, 9.799], [8.621, 8.004, 9.843], [0.227, 8.09, 3.22], [2.716, 0.734, 5.251], [4.681, 1.667, 2.826], [10.735, 6.204, 0.527], [4.738, 1.998, 7.335], [2.661, 8.776, 4.352], [0.566, 10.777, 3.511]], "La": [[8.328, 0.62, 3.31], [5.594, 10.172, 4.934], [6.897, 5.126, 0.144], [7.761, 6.504, 6.416], [0.442, 6.03, 5.566], [0.019, 2.817, 4.724], [3.332, 9.912, 1.328], [4.282, 6.316, 3.207], [10.365, 10.183, 0.584], [7.953, 7.632, 2.963], [7.158, 3.848, 4.306], [1.86, 2.658, 1.073]], "N": [[1.639, 7.848, 7.543], [3.427, 7.368, 1.007], [6.268, 1.706, 3.683], [1.077, 6.067, 10.117], [0.84, 0.426, 5.177], [5.657, 3.342, 9.843], [4.354, 8.907, 8.177], [6.806, 10.805, 7.207], [6.33, 3.003, 6.812], [4.35, 4.528, 4.885]], "O": [[2.176, 2.699, 9.438], [10.075, 9.699, 3.101], [4.571, 1.018, 8.815], [9.344, 4.526, 5.509], [4.279, 8.489, 3.817], [2.405, 2.502, 5.245], [10.643, 1.24, 10.028], [4.572, 1.34, 1.048], [1.871, 10.424, 8.187], [4.219, 0.884, 6.157], [1.656, 4.503, 3.981], [6.057, 6.646, 1.703], [7.813, 8.251, 8.295], [1.938, 0.34, 0.018], [8.407, 0.368, 1.051], [1.65, 9.467, 3.026], [10.345, 3.831, 9.082], [7.887, 4.974, 8.581], [3.504, 3.039, 2.856], [9.112, 1.283, 5.992], [10.021, 6.7, 7.711], [3.348, 4.43, 0.249], [7.615, 8.716, 5.53], [8.069, 8.68, 0.45], [0.501, 1.301, 2.479], [1.702, 7.345, 4.152], [3.901, 3.564, 7.684], [10.218, 8.75, 9.621], [1.39, 4.821, 7.442], [2.9, 9.61, 5.875], [9.201, 2.902, 3.007], [3.588, 0.399, 3.607], [0.555, 1.762, 7.602], [9.918, 9.739, 7.141], [8.714, 3.244, 0.346], [8.162, 2.185, 8.617], [10.724, 4.569, 1.395], [6.702, 6.153, 4.382], [5.823, 6.946, 9.922], [8.198, 5.052, 2.145], [6.445, 0.097, 10.122], [5.393, 9.31, 0.704], [3.494, 5.95, 9.027], [6.93, 9.769, 2.747], [5.484, 6.052, 7.209], [10.714, 7.556, 1.608], [9.909, 7.26, 4.273], [9.157, 6.311, 10.403]], "Si": [[9.274, 3.912, 1.743], [3.038, 3.671, 4.323], [2.754, 9.19, 7.532]]}}, "structure_relaxed_by_dft": {"cubic_cell_side_angstrom": 10.866, "positions_angstrom": {"Al": [[3.839, 3.904, 9.464], [10.796, 8.375, 8.001], [10.626, 0.432, 6.617], [5.58, 10.361, 8.575], [1.45, 0.905, 9.248], [0.971, 3.334, 8.266], [5.406, 1.542, 10.353], [9.609, 5.405, 8.88], [7.647, 1.535, 6.999], [2.745, 6.093, 10.821], [8.066, 9.505, 7.047], [4.89, 4.508, 6.569], [1.783, 6.234, 8.445], [4.842, 7.102, 8.466], [6.935, 3.5, 8.473], [7.013, 10.068, 0.797], [5.153, 7.608, 0.529], [9.41, 2.429, 9.796], [8.617, 7.987, 9.832], [0.233, 8.09, 3.221], [2.712, 0.719, 5.257], [4.66, 1.673, 2.823], [10.725, 6.196, 0.523], [4.732, 1.99, 7.342], [2.662, 8.765, 4.351], [0.564, 10.777, 3.506]], "La": [[8.322, 0.636, 3.273], [5.592, 10.167, 4.938], [6.902, 5.125, 0.135], [7.763, 6.518, 6.414], [0.436, 6.029, 5.557], [0.007, 2.798, 4.75], [3.341, 9.901, 1.333], [4.28, 6.308, 3.215], [10.366, 10.159, 0.576], [7.968, 7.632, 2.951], [7.183, 3.853, 4.304], [1.84, 2.661, 1.069]], "N": [[1.649, 7.834, 7.521], [3.411, 7.377, 1.0], [6.269, 1.735, 3.659], [1.07, 6.075, 10.092], [0.838, 0.404, 5.179], [5.657, 3.339, 9.831], [4.362, 8.896, 8.156], [6.797, 10.808, 7.208], [6.319, 3.0, 6.801], [4.301, 4.551, 4.893]], "O": [[2.178, 2.675, 9.433], [10.064, 9.701, 3.082], [4.566, 1.008, 8.819], [9.32, 4.538, 5.511], [4.289, 8.48, 3.837], [2.395, 2.482, 5.253], [10.64, 1.23, 10.02], [4.55, 1.348, 1.046], [1.873, 10.408, 8.181], [4.215, 0.875, 6.165], [1.61, 4.478, 3.99], [6.047, 6.629, 1.698], [7.799, 8.255, 8.291], [1.923, 0.311, 0.028], [8.41, 0.372, 1.027], [1.636, 9.455, 3.03], [10.328, 3.809, 9.075], [7.894, 4.97, 8.565], [3.485, 3.043, 2.861], [9.097, 1.292, 5.974], [10.025, 6.695, 7.706], [3.325, 4.428, 0.249], [7.596, 8.728, 5.524], [8.075, 8.664, 0.453], [0.486, 1.321, 2.493], [1.714, 7.327, 4.137], [3.898, 3.554, 7.689], [10.213, 8.737, 9.606], [1.383, 4.807, 7.437], [2.899, 9.61, 5.864], [9.198, 2.927, 3.012], [3.583, 0.402, 3.605], [0.546, 1.749, 7.593], [9.903, 9.734, 7.137], [8.703, 3.242, 0.346], [8.149, 2.182, 8.605], [10.741, 4.55, 1.373], [6.709, 6.137, 4.377], [5.829, 6.947, 9.912], [8.22, 5.087, 2.124], [6.445, 0.091, 10.117], [5.398, 9.29, 0.697], [3.497, 5.945, 9.022], [6.931, 9.768, 2.728], [5.493, 6.036, 7.202], [10.675, 7.53, 1.624], [9.903, 7.3, 4.306], [9.154, 6.302, 10.384]], "Si": [[9.279, 3.919, 1.732], [3.007, 3.664, 4.333], [2.761, 9.178, 7.52]]}}, "run_times": ["melt and quench on the learned potential PET-MAD-S 1.6 (with VASP's single points, to correct its pressure), 6 runs (99 to 101 atoms): 5,973 to 8,147 s each on 4 vCPUs (AMD EPYC).", "r²SCAN+rVV10 relaxation in VASP, 6 runs (99 to 101 atoms): 253 to 886 s each on 16 vCPUs (AMD EPYC, Intel Xeon).", "r²SCAN response to a field in VASP, 4 runs (99 to 101 atoms): 1,467 to 2,448 s each on 16 vCPUs (AMD EPYC, Intel Xeon).", "r²SCAN+rVV10 force constants in VASP, 4 runs (99 to 101 atoms): 644 to 1,036 s each on 16 vCPUs (AMD EPYC, Intel Xeon).", "r²SCAN+rVV10 elastic constants in VASP, 6 runs (99 to 101 atoms): 1,142 to 2,771 s each on 16 vCPUs (AMD EPYC, Intel Xeon).", "HSE06 levels in VASP, 4 runs (99 to 101 atoms): 167 to 227 s each on 16 vCPUs (AMD EPYC, Intel Xeon).", "r²SCAN optical spectrum in VASP, 4 runs (99 to 101 atoms): 459 to 683 s each on 16 vCPUs (AMD EPYC, Intel Xeon)."]}